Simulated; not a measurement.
{"formula": "CuFeO2", "space_group": "R-3m", "property": "relaxed structure and ground state", "method": {"name": "AM05", "program": "VASP 6.6.1", "in_general": "The crystal is relaxed with density functional theory in VASP, a plane-wave PAW code, using AM05, a GGA functional, with spin. DFT starts from a learned potential's guess (PET-MAD or PET-OMat) where that lies near the starting structure, and from the starting structure too where the guess goes far. A few collinear magnetic orders are tried wherever a moment survives, and the relaxation keeps the starting symmetry unless such an order lowers it. All this is at 0 K, for perfectly ordered crystals, without zero-point energy, spin–orbit coupling, a Hubbard U or long-range dispersion forces. VASP gives the energies, forces and stresses, and our own optimiser moves the atoms and the cell, with the stress corrected for the finite cutoff.", "caveats": ["The ground state's runs didn't search the filling of the open d or f shell, so a state of lower energy, perhaps with a gap, may have been missed."]}, "caution": "Some of these results are doubtful; see the notes after them.", "values": {"volume_Å3_per_atom": 9.61, "density_g_per_cm3": 6.54, "band_gap_eV": 0.0, "magnetic_order": "ferromagnetic", "net_spin_moment_μB_per_formula_unit": 1.0, "largest_atomic_spin_moment_μB": 0.92}, "structure": {"cell": {"a": 2.774, "c": 17.301}, "sites": [["Cu", "3a", 0, 0, 0], ["Fe", "3b", 0, 0, 0.5], ["O", "6c", 0, 0, 0.107]], "relaxed_in": "AM05", "starting_structure": "a measured one from the Crystallography Open Database", "before_relaxation": {"space_group": "R-3m", "cell": {"a": 3.035, "c": 17.166}, "sites": [["Cu", "3a", 0, 0, 0], ["Fe", "3b", 0, 0, 0.5], ["O", "6c", 0, 0, 0.104]]}}, "measured": ["Measured at an unlisted temperature: a = 3.035 Å and c = 17.166 Å (Solid State Sciences 5, 1239, 2003; COD 1533117). The relaxed volume is 15.8% smaller. In the measured cell, the relaxed fractional coordinates put every atom within 0.06 Å of its measured place. One Cu atom's 2 nearest O in the measured crystal lie at a mean of 1.79 Å, and in the relaxed one the same atoms lie at a mean of 1.85 Å. Either the calculation or the measurement may be at fault, since published coordinates are often much less sure than the cell."], "notes_on_the_results": {"notes": ["Relaxed CuFeO₂: space group R-3m, 4 atoms in the primitive cell, 9.61 Å³ per atom, 6.54 g/cm³", "Neighbours: Cu has 2 O at 1.85 Å (180° apart) and 6 Cu at 2.77 Å. Fe has 6 O at 1.91 Å [FeO₆ octahedron, angles 87 to 93°]. O has 1 Cu at 1.85 Å and 3 Fe at 1.91 Å. The shortest Fe–Fe distance is 2.77 Å and Cu–Fe 3.30 Å.", "Elemental O couldn't be calculated in AM05, so there is no formation energy.", "Magnetism: undecided, since the lowest states are too close to rank with confidence. One has opposed spins and no net moment, and the results here are for another, which is ferromagnetic, with a net moment of 1.00 μB per formula unit (μ₀M = 0.304 T). The moments within atomic spheres, whose radii are about 0.4 of each atom's shortest bond and so grow with it, are Fe 0.92 μB.", "This is the lowest state found from 28 collinear starts. On one structure close to the final one, rougher runs with fewer k-points give the states these energies in meV per Fe, by the share of Fe–Fe pairs that are opposed: parallel, 0; none at 2.77 Å and all at 5.99 Å, +1.7; 2/3 at 2.77 Å and 1/3 at 5.99 Å, +91; 2/3 at 2.77 Å and 2/3 at 5.99 Å, +92. With each relaxed and with the full k-points, the best other state lies 3.8 meV per Fe higher.", "Band gap (AM05): none, so it is a metal. The density of states at the Fermi level, averaged over about 0.1 eV, is 0.91 per eV per atom. Its spin polarisation is 97%, in favour of the minority spin. It is on the verge of being a half-metal, and isn't counted as one: the majority spin has a gap of 0.53 eV, with the Fermi level within 0.05 eV of its upper edge."]}, "run_times": {"this_calculation": ["VASP, AM05 single point, 32 runs: from 12 s (4 atoms, 432 k-points, spin-polarised, light settings) to 7.5 min (4 atoms, 2,888 k-points, spin-polarised) on 16 vCPUs, summing to 29 min.", "VASP, AM05 single point, 6 runs (16 atoms, spin-polarised, light settings): from 90 s (98 k-points) to 3.6 min (400 k-points) on 32 vCPUs, summing to 14 min.", "The learned potential PET-OMat, finite-difference Hessian to precondition DFT's relaxation, 14 runs: from 4 s (4 atoms) to 10 s (16 atoms) on 4 vCPUs, summing to 1.7 min.", "VASP, AM05 relaxation, 10 runs: from 45 s (4 atoms, 578 k-points, 3 steps) to 8.7 min (8 atoms, 540 k-points, spin-polarised, 3 steps) on 16 vCPUs, summing to 39 min.", "VASP, AM05 relaxation, 3 runs (16 atoms, spin-polarised): from 7.2 min (120 k-points, 3 steps) to 18 min (288 k-points, 4 steps) on 32 vCPUs, summing to 39 min.", "VASP, AM05 relaxation, unconverged (16 atoms, 120 k-points, spin-polarised, 26 steps): 1.7 h on 32 vCPUs (Intel Xeon).", "VASP, AM05 single point with band energies (4 atoms, 2,888 k-points, bands at 872 k-points, spin-polarised): 6.2 min on 16 vCPUs (Intel Xeon).", "Together these used 101 vCPU-hours."]}}